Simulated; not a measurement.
{"formula": "CrRh3Ir6", "space_group": "P2_1/m", "property": "magnetic ground state among collinear orders", "method": {"name": "r²SCAN", "program": "dft", "known_error": "On metals of V to Ni other than oxides and halides in our tests, it told rightly whether a magnet has a net moment or is an antiferromagnet in 82 of 96, made strong magnets' net moments 14% too large on average, and gave moments to 13 of 22 that have no magnetic order. Its competing phases and elements may have used any of our builds. Put on one zero, their energies agreed within 0.13 meV per atom in nine of ten, but about one magnetic run in fifty ended in another state."}, "notes": ["The moments are spins alone, and a site's is that within a sphere whose radius is about 0.4 of its atom's shortest bond.", "A label such as Rh1 counts that element's sites, in the structure's order.", "The values with spin–orbit coupling rest on a further run, with no atom moved and the spins started along c. All the others leave it out.", "r²SCAN puts the magnetic metals Cr, Fe and Co too low in energy beside many of their compounds, so one that has been made can seem unstable, most of all where that element is among its competing phases.", "Plain r²SCAN's moments in the antiferromagnetic metals that we tested were about right where the measured ones are large, but 1 to 2 μB too high where those are about 2 μB or less. Plain r²SCAN also gives moments, small or large, to many metals that have no magnetic order."], "caution": "Some of these results are doubtful; see the notes after them.", "structure": {"cell": {"a": 8.525, "b": 3.817, "c": 8.537, "beta": 90.07}, "sites": [["Cr", "2e", 0.0526, 0.25, 0.3973], ["Rh", "2e", 0.25, 0.25, 0.0011], ["Rh", "2e", 0.4492, 0.25, 0.5998], ["Rh", "2e", 0.6515, 0.25, 0.2002], ["Ir", "2e", 0.1441, 0.25, 0.6945], ["Ir", "2e", 0.3481, 0.25, 0.3019], ["Ir", "2e", 0.5484, 0.25, 0.8987], ["Ir", "2e", 0.7591, 0.25, 0.5003], ["Ir", "2e", 0.8507, 0.25, 0.7964], ["Ir", "2e", 0.9514, 0.25, 0.1024]], "relaxed_in": "r²SCAN", "starting_structure": "a calculated one from the Alexandria database"}, "values": {"magnetic_order": "antiferromagnetic", "kind_of_order_is_decided_in_this_method": true, "net_moment_μB_per_formula_unit": 0.0, "site_moments_μB": {"Cr": [2.2, -2.2], "Rh1": [0.15, -0.15], "Rh2": [0.08, -0.08], "Rh3": [0.14, -0.14], "Ir1": [0.06, -0.06], "Ir2": [0.12, -0.12], "Ir4": [0.07, -0.07], "Ir5": [0.18, -0.18], "Ir6": [0.09, -0.09]}, "with_spin_orbit": {"sizes_of_spin_moments_μB": {"Cr": 2.21, "Ir": {"from": 0.0, "to": 0.17}}}, "without_it_on_the_same_k_points": {"sizes_of_spin_moments_μB": {"Cr": 2.2, "Ir": {"from": 0.01, "to": 0.18}}}, "list_of_orders": [{"order": "the ground state's order (spins opposed in all of the Cr–Cr pairs at 2.79 Å, none at 7.05 Å and all at 8.04 Å)", "energy_meV_per_magnetic_atom": -65}, {"order": "spins opposed in all of the Cr–Cr pairs at 2.79 Å, all at 7.05 Å and none at 8.04 Å", "energy_meV_per_magnetic_atom": -56}, {"order": "spins opposed in all of the Cr–Cr pairs at 2.79 Å, none at 7.05 Å and none at 8.04 Å", "energy_meV_per_magnetic_atom": -56}, {"order": "spins opposed in all of the Cr–Cr pairs at 2.79 Å, all at 7.05 Å and all at 8.04 Å", "energy_meV_per_magnetic_atom": -46}, {"order": "parallel spins", "energy_meV_per_magnetic_atom": 0}]}, "ground_state": {"method": "r²SCAN", "program": "dft", "energy_above_hull_meV_per_atom": 32}, "notes_on_the_results": {"notes": ["By their coarse meshes of k-points, the list's energies can be several meV off.", "Spins are opposed in all of the Cr–Cr pairs at 2.74 Å and in none at 3.82 Å. The spins form (001) layers 1.8 to 6.8 Å apart, two up and two down.", "This is the lowest state found from 15 collinear starts. The list's distances and energies, per Cr, are from rougher runs with fewer k-points, on the structure relaxed from parallel spins. With the two compared states relaxed and with the full k-points, this state lies 64 meV per Cr below parallel spins. The list leaves out further states, from −14.5 up."]}}